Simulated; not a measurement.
{"formula": "Y2VO5", "space_group": "C2/c", "property": "surface energy and band edges", "of": {"face": "(0 0 1)", "termination": "Y (out of YO), with O (out of YO) at 0.76 Å and O at 1.23 Å beneath it as cut"}, "method": {"name": "r²SCAN+U (U = 1 eV on V) on a slab", "program": "dft"}, "notes": ["The cut isn't flat, but goes round some atoms.", "The cut breaks 19.4 Y–O (2.28 to 2.45 Å) bonds per nm², for the two new faces together.", "In the slab, the orbitals that have a U started from the crystal's own filling. The free atoms were slightly shaken. The outer ions' other fillings weren't searched, and one may lie lower.", "The slab is bare and stoichiometric. A learned potential (PET-OMat) chose its cut and starting positions, from which r²SCAN+U relaxed it.", "The remaining notes are on the crystal's structure and ground state.", "r²SCAN+U can choose the wrong magnetic order, or give one to a crystal that really has none.", "A U can give moments to a compound with one d electron that really has none, as it does the metal SrVO₃, and VO₂, whose ions really pair."], "caution": "Some of these results are doubtful; see the notes after them.", "structure": {"cell": {"a": 15.082, "b": 6.828, "c": 10.26, "beta": 121.75}, "sites": [["Y", "8f", 0.0326, 0.2396, 0.4557], ["Y", "8f", 0.1339, 0.1417, 0.8328], ["V", "8f", 0.1856, 0.4038, 0.3102], ["O", "8f", 0.0202, 0.1036, 0.903], ["O", "8f", 0.078, 0.515, 0.1473], ["O", "8f", 0.1115, 0.191, 0.3084], ["O", "8f", 0.194, 0.1596, 0.6674], ["O", "8f", 0.2064, 0.4298, 0.9576]], "relaxed_in": "r²SCAN+U (U = 1 eV on V)", "starting_structure": "a calculated one from the Materials Project", "slab": {"atoms": 64, "thickness_A": 17.4, "surface_cell": {"a": 6.83, "b": 8.28, "gamma": 114.4}}}, "values": {"surface_energy_J_per_m2": null, "ionisation_energy_eV": null, "electron_affinity_eV": null}, "ground_state": {"method": "r²SCAN+U", "program": "dft", "energy_above_hull_meV_per_atom": 68, "magnetic_order": "ferromagnetic", "kind_of_order_is_decided_in_this_method": false}, "notes_on_the_results": {"notes": ["The slab, or the cell that it's set against, may not have kept the crystal's state of spins and orbitals. So its figures are unreliable, and none is given as a value.", "The remaining notes are on the crystal's structure and ground state.", "The magnetic order is undecided, since the lowest states are too close to rank with confidence.", "The gap depends on the order: in r²SCAN+U and on the same k-points, another state, with opposed spins and no net moment, has a gap that is 0.10 eV wider."], "on_the_method": {"known_error": "None applies, since it gives no value."}}, "run_times": {"this_property": ["The learned potential PET-OMat, first guess at the structure, which DFT may not use (32 atoms): 10 s on 4 vCPUs (AMD EPYC).", "The learned potential PET-OMat, screening and relaxations of candidate slabs, 4 runs: from 1.8 min (at most 96 atoms, 1 face) to 11 min (at most 96 atoms, 12 faces) on 16 vCPUs, summing to 20 min.", "r²SCAN+U relaxation in a fixed cell, 10 runs (spin-polarised): from 4.3 min (32 atoms, 3×3×3 k-mesh, 6 steps) to 47 min (96 atoms, 6 k-points, cell with vacuum, 8 steps) on 16 vCPUs (AMD EPYC), summing to 3.9 h.", "r²SCAN+U single point, 14 runs (spin-polarised): from 22 s (32 atoms, 3×3×3 k-mesh) to 11 min (96 atoms, 9 k-points, cell with vacuum) on 16 vCPUs (AMD EPYC), summing to 55 min.", "r²SCAN+U single point with band energies, 3 runs (96 atoms, 9 k-points, spin-polarised, cell with vacuum): from 18 min (bands at 17 k-points) to 23 min (bands at 20 k-points) on 32 vCPUs (Intel Xeon), summing to 60 min.", "r²SCAN+U single point with band energies (32 atoms, 18 k-points, bands at 1 k-point, spin-polarised): 23 s on 16 vCPUs (AMD EPYC).", "HSE06 single point with band energies (32 atoms, 18 k-points, bands at 3 k-points, spin-polarised): 11 min on 16 vCPUs (AMD EPYC).", "HSE06 single point, unfinished, 2 runs (64 atoms, 4 k-points, spin-polarised, cell with vacuum): 6.7 to 20 h each on 16 vCPUs (AMD EPYC).", "HSE06 single point (64 atoms, 4 k-points, spin-polarised, cell with vacuum): 94 min on 16 vCPUs (AMD EPYC).", "Together these used 570 vCPU-hours.", "These runs were for 4 cuts of its faces together."]}}